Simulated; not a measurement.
{"formula": "CaFe4Al8", "space_group": "I4/mmm", "property": "plasma frequency and Fermi velocity", "method": {"name": "r²SCAN", "program": "The DFT code and BoltzTraP2 26.3.1", "known_error": "In our tests on 28 metals, its plasma frequencies missed the measured ones by 13% in the median and were mostly too high, most of all in the magnets Fe and FeSn, at 1.7 and 2.6 times the measured."}, "notes": ["BoltzTraP2 interpolated the bands from 714 irreducible k-points. The sums over the Fermi surface are at 300 K, without spin–orbit coupling. The plasma frequency is Drude's, unscreened. All electrons are taken to have one mean free path λ, which isn't calculated. Correlations that make electrons heavier are left out.", "These are the figures of the magnetic order that is given, and can change much with that order.", "The remaining notes are on the crystal's structure and ground state.", "r²SCAN can give a metal moments that are too large, or that the real one lacks, and can choose the wrong order."], "values": {"plasma_frequency_eV": 3.96, "rms_fermi_velocity_1e5_m_per_s": 4.38, "resistivity_times_mean_free_path_1e-16_ohm_m2": 15.9, "lowest_plasma_frequency_eV": 3.15, "highest_plasma_frequency_eV": 4.31, "resistivity_times_mean_free_path_along_best_axis_1e-16_ohm_m2": 13.7, "resistivity_times_mean_free_path_along_worst_axis_1e-16_ohm_m2": 23.4, "spin_polarisation_of_current_percent": 9}, "structure": {"cell": {"a": 8.749, "c": 5.033}, "sites": [["Ca", "2a", 0, 0, 0], ["Fe", "8f", 0.25, 0.25, 0.25], ["Al", "8i", 0.3389, 0, 0], ["Al", "8j", 0.2734, 0.5, 0]], "relaxed_in": "r²SCAN", "starting_structure": "a calculated one from the Materials Project"}, "ground_state": {"method": "r²SCAN", "program": "dft", "energy_above_hull_meV_per_atom": 0, "magnetic_order": "ferromagnetic"}, "notes_on_the_results": {"notes": ["The plasma frequency is 4.31 eV in the ab plane and 3.15 along c, with a root mean square of 3.96.", "The resistivity times λ is 13.7 × 10⁻¹⁶ Ω m² in the ab plane and 23.4 along c, with a harmonic mean of 15.9.", "The mean plasma frequency is 2.93 eV for the majority spin and 2.67 eV for the minority spin, which add in squares. In these sums the two spins have 0.15 and 0.31 states per eV and atom, with root-mean-square velocities of 5.62 and 3.60 × 10⁵ m/s. With one relaxation time, the current's spin polarisation is 9%, in favour of the majority spin."]}, "run_times": {"this_property": ["r²SCAN single point with band energies, 8 runs (13 atoms, 640 k-points, spin-polarised): from 15 s (bands at 51 k-points) to 63 s (bands at 357 k-points) on 16 vCPUs, summing to 4.8 min.", "BoltzTraP2, band interpolation and Boltzmann transport, 4 runs (13 atoms): from 9 s (11 bands, 51 irreducible k-points) to 12 s (12 bands, 714 irreducible k-points) on 4 vCPUs (AMD EPYC), summing to 42 s.", "Together these used 79 vCPU-minutes."]}}